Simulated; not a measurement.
{"series": "The Os vacancy on OsAl (CsCl type)", "what_changes": "the face", "about": "These values are gathered from the members' own records, and the series may have further members that aren't given here. A pair of members is compared in the methods that have both. The methods disagree on it if two put it in opposite orders, each by more than any stated margin, and it's otherwise too close to tell if one is within that margin. Signs are counted likewise. A percentage is null where the mean size is within the margin. Agreement between methods doesn't show that they're right.", "quantities": [{"quantity": "its migration barrier in the easiest direction, in eV", "methods_and_checks": ["Plane-wave DFT, on the structures of each member's meta-GGA, which began from a learned potential's search. PBEsol and RPBE are single points. A migration barrier is the highest saddle of the lowest route found on which the defect advances without end, over the lowest form that has the same atoms, which needn't lie on that route. The faces are bare and relaxed, and are ideal cuts unless a note says otherwise. A plane's energy here is the mean of an ideal cut's two sides, so a single face of another plane can be lower. This method missed its lab check. The main method differed from 11 measured barriers of a metal's own adatom, on faces of Al, Cu, Ir, Rh and W, by 22% on average (9 too high), and gave no value for 1 more. Our limit for passing is 20%. Vacancies, formation energies and compounds' faces are unchecked."], "members": [{"member": "(100)", "note": "Its cell has 112 sites.", "r²SCAN": 2.72, "PBEsol": 2.63, "RPBE": 2.36}, {"member": "(111)", "note": "Its cell has 176 sites. Its lowest form, or one on its route, disturbs atoms half a cell apart, and so feels its own image. A larger cell could change its energies by more than in our tests. No wider cell was run, for its cost. In r²SCAN the Al adatom on (111) forms for under 0.15 eV, so in equilibrium this face wouldn't stay as it was cut. In r²SCAN the Al vacancy on (111) forms for under 0.15 eV, so in equilibrium this face wouldn't stay as it was cut. In r²SCAN the Os adatom on (111) forms for under 0.15 eV, so in equilibrium this face wouldn't stay as it was cut. In r²SCAN the Os vacancy on (111) forms for under 0.15 eV, so in equilibrium this face wouldn't stay as it was cut.", "r²SCAN": 2.12, "PBEsol": 2.38, "RPBE": 2.0}], "agreement": {"margin": 0.05, "all methods": {"on_each_member's_sign": {"agree": 2, "disagree": 0}, "on_each_pair's_order": {"agree": 1, "disagree": 0}}, "PBEsol against r²SCAN": {"on_each_member's_sign": {"agree": 2, "disagree": 0}, "on_each_pair's_order": {"agree": 1, "disagree": 0}, "mean_difference": 0.085, "mean_absolute_difference_as_percent_of_the_mean_size": 7.2, "mean_absolute_difference_in_changes_between_members_as_percent_of_their_mean_size": 58.3}, "RPBE against r²SCAN": {"on_each_member's_sign": {"agree": 2, "disagree": 0}, "on_each_pair's_order": {"agree": 1, "disagree": 0}, "mean_difference": -0.24, "mean_absolute_difference_as_percent_of_the_mean_size": 9.9, "mean_absolute_difference_in_changes_between_members_as_percent_of_their_mean_size": 40.0}}}]}